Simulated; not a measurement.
{"material": "Al2Lu", "space_group": "Fd-3m (227)", "method": "Plane-wave PAW DFT in our DFT code, on a perfect, fully ordered crystal, which may really be disordered, or stable only at another pressure or temperature. The main method, r²SCAN, relaxed it at 0 K within its space group, and searched its primitive cell for a lower electronic or magnetic state. Its Fermi surface is in r²SCAN, PBEsol, LAK (the meta-GGA of Lebeda, Aschebrock and Kümmel), HSE06 and r²SCAN with spin–orbit coupling, all from that structure and any moments, with no further search. Spin–orbit coupling is left out unless it's named. The interpolated bands were cut into sheets at a row of energies, for a thermal mean at 295 K, and Chambers's formula was summed over the electrons' semiclassical orbits on them, without magnetic breakdown. Except in any section on phonons, the scattering isn't calculated. Every state is assumed to have either the same mean free path λ or the same relaxation time, whose size then cancels from the weak-field Hall coefficient. In r²SCAN with spin–orbit coupling the sheets are the program's coarser ones, since the run with the usual ones failed. The Hall tensors for assumed scattering in r²SCAN with spin–orbit coupling, at 295 K, and any bands' parts of them, come instead from further runs, in which our own code summed the weak-field limit of Chambers's formula over the sheets' triangles, with no orbits. Those sheets were cut at the usual accuracy, though in r²SCAN with spin–orbit coupling without the program's optional refinement.", "definitions": "The Hall tensor R is that of E = (R B) × J, and is negative for electrons. Its mean is a third of its trace. The Hall density is 1/|eR|, from that mean, and counts the carriers only for a single round pocket. ρλ is the resistivity times an equal path, and its mean is that of the mean conductivity. The Hall mobility is the size of the mean R over the mean resistivity, so in an anisotropic metal it mixes directions. It's left out where the anisotropy is extreme, or puts it above the mobility for every choice of axes. The ballistic conductance is per area of the named plane. x lies along a, y in the plane of a and b, and z at right angles to both.", "tests": "Our tests, as shares of a Hall tensor's largest component (or of 0.5e-10 m³/C, if that is more), for assumed scattering: in the main method, finer meshes and sheets moved about 4,000 metals' tensors at 0 K by a median 0.3%, about one in 100 by over 10%, and the worst by 56%. Our own sum over the triangles stands in for the orbits where the usual sheets failed, where ρλ differs over tenfold between directions, or where the tensors at 0 and 295 K lie very far apart. In PBEsol, VASP with BoltzTraP2 repeated 131 cells of up to 8 atoms within a median 2.5% for equal paths and 5% for equal times, though a tenth were over about 20% off, and the worst 73%. The finer settings moved the mean transverse magnetoresistance at 100 T nm by a median 0.3% of itself and up to 20%, where it's over 0.001%. HSE06's k-mesh is twice as coarse as the others', and neither it nor the phonons' meshes were tested.", "lab_check": "Our Hall coefficients missed their lab check, which was fixed beforehand for equal paths. In 15 nonmagnetic compounds at room temperature, two of them silicides and none an aluminide, the main method's differed from the measured ones by a median 59%, with one sign wrong, and 5 of 14 elements' signs were wrong too. For equal times the compounds' differed by 57%, with no sign wrong. With the phonons' own scattering they differed by 39%, with no sign wrong, in the 14 that gave a value. Most of the measurements are of films or were read off figures, and three doubtful ones were left out. Other studies of three of our worst misses, which we looked for only afterwards, differ from those used by up to tenfold and lie nearer to ours, so these figures may overstate our errors up to twofold.", "series": ["The Al–Lu system: Hall coefficients", "Crystals in Fd-3m with 4 Al and 2 X in the primitive cell: Hall coefficients", "Crystals in Fd-3m with 2 Lu and 4 X in the primitive cell: Hall coefficients"], "doubts": ["Some of these results are doubtful; see the notes after them."], "with_the_phonons'_scattering": "Its phonons weren't calculated, so its stability is unchecked too.", "Hall_coefficient_at_295_K_for_assumed_scattering_1e-10_m3_C": {"r²SCAN": {"equal_mean_free_paths": 2.93, "equal_relaxation_times": 3.85}, "PBEsol": {"equal_mean_free_paths": 2.59, "equal_relaxation_times": 3.53}, "LAK": {"equal_mean_free_paths": 3.09, "equal_relaxation_times": 3.75}, "HSE06": {"equal_mean_free_paths": 3.02, "equal_relaxation_times": 3.75}, "r²SCAN with spin–orbit coupling": {"equal_mean_free_paths": 2.92, "equal_relaxation_times": 4.15}}, "its_mean_for_equal_paths": {"sign": "All 5 methods with a value have it positive, though they share that assumption.", "range_across_methods_1e-10_m3_C": 0.5, "as_percent_of_their_mean_size": 17.0}, "from_that_mean": {"r²SCAN": {"sign": "as of holes", "Hall_density_1e22_per_cm3": 2.13, "Hall_density_per_atom": 0.406, "Hall_mobility_for_each_nm_of_path_cm2_V_s": 2.08}, "PBEsol": {"sign": "as of holes", "Hall_density_1e22_per_cm3": 2.41, "Hall_density_per_atom": 0.46, "Hall_mobility_for_each_nm_of_path_cm2_V_s": 1.86}, "LAK": {"sign": "as of holes", "Hall_density_1e22_per_cm3": 2.02, "Hall_density_per_atom": 0.384, "Hall_mobility_for_each_nm_of_path_cm2_V_s": 2.21}, "HSE06": {"sign": "as of holes", "Hall_density_1e22_per_cm3": 2.07, "Hall_density_per_atom": 0.394, "Hall_mobility_for_each_nm_of_path_cm2_V_s": 2.09}, "r²SCAN with spin–orbit coupling": {"sign": "as of holes", "Hall_density_1e22_per_cm3": 2.14, "Hall_density_per_atom": 0.407, "Hall_mobility_for_each_nm_of_path_cm2_V_s": 2.05}}, "by_band_in_r²SCAN_for_equal_paths": {"about": "The bands near the Fermi level, upwards in energy, but for those with next to no part. Two that a screw axis sticks together on a face of the zone count as one.", "bands": [{"percent_of_the_conductivity": 2.3, "part_of_the_mean_Hall_coefficient_1e-10_m3_C": 0.626}, {"percent_of_the_conductivity": 10.3, "part_of_the_mean_Hall_coefficient_1e-10_m3_C": 1.46}, {"percent_of_the_conductivity": 50.3, "part_of_the_mean_Hall_coefficient_1e-10_m3_C": 2.11}, {"percent_of_the_conductivity": 37.0, "part_of_the_mean_Hall_coefficient_1e-10_m3_C": -1.19}, {"percent_of_the_conductivity": 0.1, "part_of_the_mean_Hall_coefficient_1e-10_m3_C": -0.065}]}, "magnetoresistance": {"about": "The rise of the resistivity in a field, in % and to no finer than 0.001, for equal paths. It depends only on the field times the path. A mean is over fields and currents along x, y and z. These values have no lab check.", "transverse_mean": {"r²SCAN": {"100 T nm": 1.4, "1000 T nm": 42.0}, "PBEsol": {"100 T nm": 1.4, "1000 T nm": 41.0}, "LAK": {"100 T nm": 1.5, "1000 T nm": 44.0}, "HSE06": {"100 T nm": 1.4, "1000 T nm": 42.0}, "r²SCAN with spin–orbit coupling": {"100 T nm": 1.4, "1000 T nm": 43.0}}, "longitudinal_mean": {"r²SCAN": {"100 T nm": 1.0, "1000 T nm": 26.0}, "PBEsol": {"100 T nm": 0.99, "1000 T nm": 24.0}, "LAK": {"100 T nm": 1.1, "1000 T nm": 28.0}, "HSE06": {"100 T nm": 1.0, "1000 T nm": 26.0}, "r²SCAN with spin–orbit coupling": {"100 T nm": 0.98, "1000 T nm": 24.0}}}, "Fermi_surface": {"r²SCAN": {"rho_lambda_1e-16_ohm_m2": 14.1, "mean_speed_1e5_m_s": 5.44, "ballistic_conductance_1e15_S_m2": {"(001)": 0.519, "(110)": 0.534, "(111)": 0.54}}, "PBEsol": {"rho_lambda_1e-16_ohm_m2": 13.9, "mean_speed_1e5_m_s": 4.99, "ballistic_conductance_1e15_S_m2": {"(001)": 0.525, "(110)": 0.542, "(111)": 0.55}}, "LAK": {"rho_lambda_1e-16_ohm_m2": 14.0, "mean_speed_1e5_m_s": 5.69, "ballistic_conductance_1e15_S_m2": {"(001)": 0.522, "(110)": 0.537, "(111)": 0.542}}, "HSE06": {"rho_lambda_1e-16_ohm_m2": 14.4, "mean_speed_1e5_m_s": 6.32, "ballistic_conductance_1e15_S_m2": {"(001)": 0.506, "(110)": 0.521, "(111)": 0.525}}, "r²SCAN with spin–orbit coupling": {"rho_lambda_1e-16_ohm_m2": 14.3, "mean_speed_1e5_m_s": 5.4, "ballistic_conductance_1e15_S_m2": {"(001)": 0.51, "(110)": 0.527, "(111)": 0.535}}}, "at_0_K": {"Hall_coefficient_1e-10_m3_C": {"r²SCAN": {"equal_mean_free_paths": 2.95, "equal_relaxation_times": 3.86}}, "largest_change_of_a_component_with_finer_meshes_and_sheets_in_r²SCAN": {"equal_mean_free_paths": {"1e-10_m3_C": 0.005, "percent_of_the_largest_component": 0.2}, "equal_relaxation_times": {"1e-10_m3_C": 0.006, "percent_of_the_largest_component": 0.2}}}, "copper_calculated_likewise": {"Hall_coefficient_at_295_K_1e-10_m3_C": {"with_the_phonons'_scattering": {"r²SCAN": -0.399, "PBEsol": -0.389, "RPBE": -0.477}, "equal_mean_free_paths": {"r²SCAN": -0.357, "PBEsol": -0.358, "LAK": -0.35, "HSE06": -0.375}, "equal_relaxation_times": {"r²SCAN": -0.452, "PBEsol": -0.453, "LAK": -0.444, "HSE06": -0.472}}, "transverse_magnetoresistance_at_100_T_nm_percent": {"r²SCAN": 0.027, "PBEsol": 0.027, "LAK": 0.027, "HSE06": 0.028}}, "structure_in_r²SCAN": {"conventional_cell": {"lengths_A": [7.7037, 7.7037, 7.7037], "angles_deg": [90.0, 90.0, 90.0]}, "primitive_vectors_A": [[0.0, 3.8518, 3.8518], [3.8518, 0.0, 3.8518], [3.8518, 3.8518, 0.0]], "fractional_sites": [["Lu", 0.0, 0.0, 0.0], ["Lu", 0.25, 0.25, 0.25], ["Al", 0.625, 0.625, 0.625], ["Al", 0.625, 0.125, 0.625], ["Al", 0.625, 0.625, 0.125], ["Al", 0.125, 0.625, 0.625]]}, "notes_on_the_results": {"doubts": ["In HSE06 the program warned of a possible lower state, with a gap or unpaired spins, though true metals can get that warning too. None was searched for."]}, "run_times": ["r²SCAN relaxation of the crystal, with a search for lower electronic states, in our DFT code (6 atoms): 37 s on 16 vCPUs (AMD EPYC).", "r²SCAN Fermi sheets at 295 K, with their orbits in a magnetic field, in our DFT code (6 atoms): 690 s on 16 vCPUs (Intel Xeon).", "r²SCAN Fermi sheets at 0 K, with their orbits in a magnetic field, in our DFT code, 2 runs (6 atoms): 28 to 45 s each on 16 vCPUs (AMD EPYC, Intel Xeon).", "PBEsol Fermi sheets at 295 K, with their orbits in a magnetic field, in our DFT code (6 atoms): 209 s on 16 vCPUs (AMD EPYC).", "LAK Fermi sheets at 295 K, with their orbits in a magnetic field, in our DFT code (6 atoms): 396 s on 16 vCPUs (Intel Xeon).", "HSE06 Fermi sheets at 295 K, with their orbits in a magnetic field, in our DFT code (6 atoms): 223 s on 16 vCPUs (AMD EPYC).", "r²SCAN with spin–orbit coupling Fermi sheets at 295 K, with their orbits in a magnetic field, in our DFT code, in which at least one calculation stopped for want of memory: 35 s on 16 vCPUs (Intel Xeon).", "r²SCAN with spin–orbit coupling Fermi sheets at 295 K, with their orbits in a magnetic field, in our DFT code (6 atoms): 41 s on 16 vCPUs (Intel Xeon).", "r²SCAN with spin–orbit coupling Fermi sheets at 295 K, for the sum over their triangles, in our DFT code (6 atoms): 35 s on 16 vCPUs (Intel Xeon)."]}